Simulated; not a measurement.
{"formula": "Rb3Ag3P2", "space_group": "R-3m", "property": "lattice thermal conductivity", "of": {"temperature_K": 300}, "method": {"name": "the phonons' Boltzmann equation with three-phonon, four-phonon and isotope scattering, and wave-like tunnelling between branches, on forces from r²SCAN+rVV10", "program": "The DFT code, phono3py 4.13 and FourPhonon 1.3, with our own scripts for the force constants", "known_error": "In our test of r²SCAN near 300 K on 44 crystals that are bonded in three dimensions, it lay typically 13% above single crystals' measured values and 50% above polycrystals', and one in ten was off by a factor of 2."}, "notes": ["The crystal is taken as perfectly ordered, and any mixing of its elements on one kind of site, as in a solid solution, would usually lower the conductivity, and greatly if their masses differ widely.", "The conductivity is a mean over directions, for the perfect lattice as it is at 0 K, whether or not that survives to this temperature.", "The force constants were fitted to the forces in 108 randomly displaced supercells, with Born charges found by perturbation theory with r²SCAN.", "The strongest bonds set the cubic forces' share, which says little of a loosely held atom.", "The carriers' medians are weighted by the heat that each mode carries, and that of the free path needn't be the product of the other two. These medians follow whichever modes still carry the heat, so more scattering can raise them.", "Branches are counted from the lowest at each wavevector.", "The phonons' mesh has 1,521 wavevectors, and a listed mode's share of the heat is that of all its equivalent wavevectors together. The modes nearest Γ also stand for the longer waves that the mesh misses, so their shares, and those of the lowest frequencies, depend on the mesh. The four-phonon rates are sampled at random, so the lifetime and share of a mode that is scattered mostly that way can be far off.", "Tunnelling between branches is in the conductivity, and is left out of the shares of the heat and of the medians.", "An element's sites are numbered in the order in which the structure lists them.", "Wavevectors q are in the reciprocal axes of the conventional cell.", "The remaining notes are on the crystal's structure and ground state.", "The gap in r²SCAN+rVV10 is typically 20 to 30% too narrow, by our tests."], "values": {"conductivity_W_per_m_K": 0.91, "conductivity_by_axis_W_per_m_K": {"a": 0.94, "b": 0.94, "c": 0.85}, "isotopically_pure_conductivity_W_per_m_K": 0.92, "conductivity_in_100_nm_grains_W_per_m_K": 0.78, "conductivity_by_axis_within_one_100_nm_grain_W_per_m_K": {"a": 0.81, "b": 0.81, "c": 0.7}, "frequency_below_which_heat_is_carried_in_100_nm_grains_cm-1": {"50%": 35, "90%": 89}, "percent_of_heat_by_the_lowest_three_branches_in_100_nm_grains": 66, "lattice_thermal_diffusivity_mm2_per_s": 0.64, "isochoric_heat_capacity_MJ_per_m3_K": 1.43, "heat_carriers": {"median_free_path_nm": 11, "median_speed_km_per_s": 1.7, "median_lifetime_ps": 6.0, "percent_of_heat_capacity_that_carries_half_the_heat": 1.4}, "frequency_below_which_heat_is_carried_cm-1": {"50%": 31, "90%": 83}, "percent_of_heat_by_frequency_cm-1": {"0 to 20": 23, "20 to 40": 42, "40 to 60": 17, "60 to 80": 6, "80 to 100": 5, "100 to 120": 1, "over 120": 5}, "percent_of_heat_by_branch": {"1": 22, "2": 24, "3": 25, "4": 5, "5": 4, "6": 4, "7 to 24": 15}, "modes_that_carry_the_most_heat": [{"branch": 3, "at": "q = (1/13, 0, 0)", "equivalent_wavevectors": 6, "frequency_cm-1": 15, "speed_km_per_s": 3.3, "lifetime_ps": 27, "percent_of_heat": 4.4}, {"branch": 3, "at": "q = (0, 1/13, 1/3)", "equivalent_wavevectors": 6, "frequency_cm-1": 24, "speed_km_per_s": 3.2, "lifetime_ps": 17, "percent_of_heat": 2.4}, {"branch": 2, "at": "q = (1/13, 0, 0)", "equivalent_wavevectors": 6, "frequency_cm-1": 9, "speed_km_per_s": 2.0, "lifetime_ps": 39, "percent_of_heat": 2.4}, {"branch": 3, "at": "q = (1/13, 0, 1/3)", "equivalent_wavevectors": 6, "frequency_cm-1": 21, "speed_km_per_s": 2.9, "lifetime_ps": 18, "percent_of_heat": 2.2}, {"branch": 3, "at": "q = (0, 0, 1/3)", "equivalent_wavevectors": 2, "frequency_cm-1": 18, "speed_km_per_s": 3.2, "lifetime_ps": 30, "percent_of_heat": 2.0}, {"branch": 3, "at": "q = (1/13, 1/13, 1/3)", "equivalent_wavevectors": 12, "frequency_cm-1": 31, "speed_km_per_s": 3.0, "lifetime_ps": 9.8, "percent_of_heat": 1.9}, {"branch": 1, "at": "q = (1/13, 0, 0)", "equivalent_wavevectors": 6, "frequency_cm-1": 7, "speed_km_per_s": 1.8, "lifetime_ps": 35, "percent_of_heat": 1.7}, {"branch": 1, "at": "q = (1/13, 1/13, 1/3)", "equivalent_wavevectors": 12, "frequency_cm-1": 15, "speed_km_per_s": 2.1, "lifetime_ps": 14, "percent_of_heat": 1.5}], "heat_capacity_weighted_anharmonic_linewidth_percent_of_frequency": 2.9, "cubic_forces_at_classical_thermal_displacements_percent_of_harmonic": 25, "four_phonon_percent_of_heat_carrying_phonons_scattering": 20, "tunnelling_percent_of_conductivity": 11}, "structure": {"cell": {"a": 6.054, "c": 21.081}, "sites": [["Rb", "3a", 0, 0, 0], ["Rb", "6c", 0, 0, 0.4072], ["Ag", "9d", 0.5, 0, 0.5], ["P", "6c", 0, 0, 0.2481]], "relaxed_in": "r²SCAN+rVV10", "starting_structure": "a calculated one, made by putting other elements into a structure from the Materials Project or the Crystallography Open Database and relaxing it with the learned potential PET-OMat"}, "ground_state": {"method": "r²SCAN+rVV10", "program": "dft", "energy_above_hull_meV_per_atom": 0, "magnetic_order": "none"}, "notes_on_the_results": {"notes": ["The conductivity would be 28% higher without four-phonon scattering, and unchanged in the relaxation-time approximation.", "Our own correction for the longest sound waves, which phono3py's mesh samples poorly, gives 8% of the conductivity.", "The grains' walls are taken to scatter every phonon. The conductivity in grains includes 0.10 W/(m K) of tunnelling, which was calculated again with the walls' scattering added to the modes' widths. The values by axis within one grain include tunnelling.", "Tunnelling isn't calculated again for the mean values without four-phonon scattering and with one isotope of each element, but is held at 0.10 W/(m K).", "By the fitted force constants, the lowest optical mode at Γ is 54 cm⁻¹, moving the atoms mostly perpendicular to c, with 81% of its kinetic energy on Rb (81% on Rb1) and 16% on Ag; and the lowest mode of the waves that double the cell, at q = (0, 0, 3/2), is 28 cm⁻¹, moving the atoms mostly perpendicular to c, with 67% of its kinetic energy on Ag, 22% on Rb (22% on Rb2) and 11% on P. Under 40 cm⁻¹ the fit can be off by tens of cm⁻¹, and can hide a weak instability. A mode can be low because its atoms are heavy, so these shares needn't show which atom is held most loosely.", "A separate calculation of its harmonic spectrum, by frozen waves, found no imaginary mode at its own wavevectors."]}, "run_times": {"this_property": ["Drawing of randomly displaced supercells: 1 s on 4 vCPUs (AMD EPYC).", "r²SCAN+rVV10 single point, 106 runs: from 5 s (24 atoms, 12 k-points) to 23 s (40 atoms, 9 k-points) on 16 vCPUs, summing to 18 min.", "r²SCAN+rVV10 single point, 6 runs: from 18 s (24 atoms, 9 k-points) to 39 s (32 atoms, 6 k-points) on 4 vCPUs (Intel Xeon), summing to 2.8 min.", "r²SCAN DFPT permittivity and Born charges with their ground state (8 atoms, 108 k-points, further k-points of its own for the field's response): 32 s on 16 vCPUs (Intel Xeon).", "phono3py and FourPhonon, phonon Boltzmann transport with three-phonon scattering and randomly sampled four-phonon processes, after a fit of force constants to given forces (8 atoms, 1,521 three-phonon q-points): 3.2 min on 16 vCPUs (AMD EPYC).", "Together these used 5.9 vCPU-hours."]}}